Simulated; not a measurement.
{"formula": "Y3InO", "space_group": "P1", "property": "electric field gradients and quadrupole couplings", "method": {"name": "r²SCAN+rVV10", "program": "dft", "known_error": "These runs use the DFT code's usual PAW data, as the ground state did."}, "notes": ["The gradients are for atoms at rest. Vzz is the tensor's principal value of largest size. A coupling is the size of eQVzz/h, for the isotope's tabulated quadrupole moment Q (Stone, IAEA, INDC(NDS)-0833, 2021). A site's number counts its element's sites in the structure's order.", "Spin–orbit coupling is left out, which can move the gradients at and beside In. In our tests it moved some heavy elements' by next to nothing, and Bi's in Bi₂Se₃ by over half.", "The gradients are those of the magnetic state, whose order, uneven filling of the orbitals or slight distortion can give a site a gradient or an asymmetry that the structure's symmetry forbids. Where it makes a site's atoms differ, the largest is given. An NQR line leaves out the hyperfine field of that order, which would split it."], "caution": "Some of these results are doubtful; see the notes after them.", "values": {"sites": {"Y1": {"Vzz_1e21_V_per_m2": 9.43, "asymmetry": 0.57}, "Y2": {"Vzz_1e21_V_per_m2": -4.89, "asymmetry": 0.59}, "Y3": {"Vzz_1e21_V_per_m2": -16.2, "asymmetry": 0.19}, "Y4": {"Vzz_1e21_V_per_m2": -12.2, "asymmetry": 0.63}, "Y5": {"Vzz_1e21_V_per_m2": -10.3, "asymmetry": 0.19}, "Y6": {"Vzz_1e21_V_per_m2": -9.17, "asymmetry": 0.25}, "In1": {"Vzz_1e21_V_per_m2": -7.95, "asymmetry": 0.94, "Vzz_axis": "at 87° to its shortest bond (to In)", "isotope": "115In", "quadrupole_coupling_size_MHz": 148, "highest_NQR_line_MHz": 22.9}, "In2": {"Vzz_1e21_V_per_m2": 8.63, "asymmetry": 0.76, "Vzz_axis": "towards a neighbouring In", "isotope": "115In", "quadrupole_coupling_size_MHz": 161, "highest_NQR_line_MHz": 25.5}, "O1": {"Vzz_1e21_V_per_m2": -0.55, "asymmetry": 0.66, "isotope": "17O", "quadrupole_coupling_size_MHz": 0.339, "highest_NQR_line_MHz": 0.095}, "O2": {"Vzz_1e21_V_per_m2": 1.9, "asymmetry": 0.36, "isotope": "17O", "quadrupole_coupling_size_MHz": 1.18, "highest_NQR_line_MHz": 0.344}}}, "structure": {"cell": {"a": 6.412, "b": 6.562, "c": 6.817, "alpha": 91.34, "beta": 117.39, "gamma": 97.92}, "sites": [["Y", "1a", 0, 0, 0], ["Y", "1a", 0.059, 0.3958, 0.7048], ["Y", "1a", 0.2019, 0.5567, 0.261], ["Y", "1a", 0.4442, 0.0857, 0.5619], ["Y", "1a", 0.6026, 0.3065, 0.1331], ["Y", "1a", 0.8632, 0.8517, 0.4353], ["In", "1a", 0.4261, 0.8271, 0.9475], ["In", "1a", 0.6391, 0.5678, 0.7439], ["O", "1a", 0.135, 0.8705, 0.3186], ["O", "1a", 0.2328, 0.3015, 0.0593]], "relaxed_in": "r²SCAN+rVV10", "starting_structure": "a calculated one from the Alexandria database"}, "ground_state": {"method": "r²SCAN+rVV10", "program": "dft", "energy_above_hull_meV_per_atom": 83, "magnetic_order": "ferromagnetic", "kind_of_order_is_decided_in_this_method": false}, "notes_on_the_results": {"notes": ["By Löwdin's projections in the DFT code, In1's p orbital along the axis of Vzz holds 0.97 electrons, and the two across it 0.85 each on average; In2's p orbital along the axis of Vzz holds 0.80 electrons, and the two across it 0.97 each on average. These counts move charge from anions to cations, so they compare only between sites with like neighbours, and to about 0.03 electron. In our tests an imbalance of under 0.2 electron followed the gradient poorly.", "At Y1, Y2, Y3, Y4, Y5, Y6, O1 and O2, a coarser mesh of k-points may change the gradient by up to a quarter, or by 0.04 × 10²¹ V/m² where it is small.", "Where the asymmetry is near 1, Vzz's sign and axis say little.", "The remaining notes are on the crystal's structure and ground state.", "The crystal lies 83 meV per atom above another structure of this formula, one built by analogy with a form of Pr₃InO, in space group Pm-3m.", "DFT often gives a metal weak moments that the real one lacks, so this one's may not be real."]}, "run_times": {"this_property": ["r²SCAN+rVV10 single point with electric field gradients (10 atoms, 1,680 k-points, spin-polarised): 12 min on 16 vCPUs (Intel Xeon).", "r²SCAN+rVV10 single point with electric field gradients on a coarser k-mesh as a check (10 atoms, 800 k-points, spin-polarised): 5.2 min on 16 vCPUs (Intel Xeon).", "r²SCAN+rVV10 single point, 2 runs (10 atoms, 384 k-points, spin-polarised): 3.4 to 15 min each on 16 vCPUs (Intel Xeon).", "Together these used 9.6 vCPU-hours."]}}